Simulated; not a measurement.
{"formula": "Ba2VS4", "space_group": "I4/mmm", "property": "magnetocrystalline anisotropy and orbital moments", "method": {"name": "r²SCAN with spin–orbit coupling, in the projected form, by second variation, summed by tetrahedra", "program": "dft", "known_error": "On 20 ferromagnetic metals in our tests, given their measured structures and orders, it had the measured easy direction for 16 and the anisotropy constant within a factor of two for 10, but another order can reverse its sign. r²SCAN has no unique form for spins that can tilt. On 60 random magnets with small cells, in the DFT code but with smearing, older PAW data and coarser k-meshes, the spin–orbit part in its multicollinear form, which we trust less, differed from the projected form's by a median of 21%, and had the other sign for 6. In the projected form, second variation came within 10% of self-consistent runs for 56 of the 58 of those that had both."}, "notes": ["The anisotropy is for 0 K, and includes the dipolar energy. We haven't tested the orbital moments against measurements.", "An element's sites are numbered as they come in the structure.", "The remaining notes are on the crystal's structure and ground state.", "Without a U, r²SCAN can turn an insulating sulfide or selenide with moments into a metal, as r²SCAN did GaV₄S₈ in our tests, though most such metals had no gap in HSE06 either.", "r²SCAN can give a metal moments that are too large, or that the real one lacks, and can choose the wrong order."], "caution": "Some of these results are doubtful; see the notes after them.", "structure": {"cell": {"a": 4.648, "c": 15.967}, "sites": [["Ba", "4e", 0, 0, 0.3549], ["V", "2a", 0, 0, 0], ["S", "4c", 0, 0.5, 0], ["S", "4e", 0, 0, 0.1588]], "relaxed_in": "r²SCAN", "starting_structure": "a calculated one from the Alexandria database"}, "values": {"anisotropy_constant_MJ_per_m3": 0.015, "anisotropy_energy_meV_per_magnetic_atom": 0.016, "easy_axis": "c", "direction_is_clear_of_the_k_point_error": false, "spin_magnetisation_T": 0.07, "orbital_moments_μB": {"spins along c": {"V": -0.02, "S1": 0.001}, "spins along a": {"V": -0.022, "S1": 0.003}}}, "ground_state": {"method": "r²SCAN", "program": "dft", "energy_above_hull_meV_per_atom": 89, "magnetic_order": "ferromagnetic", "kind_of_order_is_decided_in_this_method": false}, "notes_on_the_results": {"notes": ["Spin–orbit coupling is added to the collinear state by second variation. In r²SCAN the spin moments within atomic spheres are V 1.09, S1 −0.11 μB.", "The easy axis comes out as c. Spins at right angles to it, along a, cost 0.0163 meV per magnetic atom more, so K = 0.0151 MJ/m³, to within about 0.0331 from the k-points and how they are summed. K is too near its error, so which direction is easier isn't settled.", "In meV per magnetic atom, the energy along a less that along c is made of +0.0056 from spin–orbit coupling in second variation with smearing, +0.0101 from removing the smearing and +0.0005 from the dipolar fields between the atoms (without a sample's shape). Half the change in each element's spin–orbit energy is Ba +0.0019, V −0.0206, S +0.0238. That splits what two elements cause together equally between them, and would add up to the first part if second order were exact. The shares leave out what removing the smearing adds, so they are at best a rough guide to which element causes the anisotropy.", "Orbital moments are means over a site's atoms, projected on orthogonalised (Löwdin) atomic orbitals, in second variation, and positive where parallel to the atom's spin.", "The anisotropy field 2|K|/M would be 0.57 T and the hardness 2.06, but no field, magnetic hardness or energy product is given as a value, since K's sign isn't settled.", "The elements' parts nearly cancel, so second variation may be far off a self-consistent result.", "The dipolar part is summed over the spin density of the run without spin–orbit coupling. It leaves out each atom's field on itself, taking an atom to be all the points that lie nearest to it. With touching spheres as the atoms, it would be +0.0012 meV per magnetic atom, in place of +0.0005.", "In its projected form, r²SCAN sees the spin density only along the direction that is being tested, so a tilt of the spins away from that direction has no exchange field.", "The finest k-mesh has 1,944 points. The directions' energies are summed on it by tetrahedra, which have no smearing but converge more slowly with the k-mesh. The density, the spin and orbital moments and the elements' shares have a Gaussian smearing of 0.1 eV. The PAW data and the cutoff, of 429 eV, are the defaults of the DFT code.", "The remaining notes are on the crystal's structure and ground state.", "Another structure of this formula, one from Alexandria in space group P2_1/m, lies 70 meV per atom below the crystal.", "The magnetic order is undecided, since the lowest states are too close to rank with confidence.", "The V ions lie on a symmetry axis and, by a rough count from the net moment, may have their d level partly filled. Uniform strains that split it led to no clearly lower state, but no run started from a Jahn–Teller distortion that alternates from ion to ion. So r²SCAN could have missed a gap that needs such a distortion, or an order of the orbitals or charges."]}, "run_times": {"this_property": ["r²SCAN single point (7 atoms, 243 k-points, spin-polarised): 15 s on 4 vCPUs (Intel Xeon).", "NumPy and SciPy, dipolar sum over the spin density: 4 s on 4 vCPUs (Intel Xeon).", "r²SCAN single point with force-theorem magnetic anisotropy, continued from the converged state (7 atoms, 243 k-points, 1,944-point k-mesh for the non-self-consistent bands, spin-polarised): 2.0 min on 4 vCPUs (Intel Xeon).", "Together these used 9.5 vCPU-minutes."]}}